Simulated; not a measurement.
{"formula": "Cs2USe2Br2", "space_group": "I4/mmm", "property": "magnetic ordering temperature, exchange couplings and magnons", "method": {"name": "r²SCAN linear response, with a classical Monte Carlo", "program": "The DFT code and UppASD 6.0.2", "known_error": "Our tests had too few crystals with such spins to give its error."}, "notes": ["The spins are turned slightly, with all the electrons free to relax, and the energy is mapped on E = −Σ J e·e over pairs of unit vectors, so a positive J favours parallel spins.", "The response is on a k-mesh of 75 points, with 152 empty bands and a smearing of 0.05 eV.", "The Curie–Weiss temperature is much rougher than an ordering temperature, and can have the wrong sign where couplings compete.", "With the same couplings, quantum spins S would have mean-field and Curie–Weiss temperatures (S + 1)/S times as large as these classical ones.", "The remaining notes are on the crystal's structure and ground state.", "A partly filled 5f shell has several states in r²SCAN, and a calculation can end in one that is up to 0.1 eV per atom above the lowest, with another gap and another ranking of the magnetic orders.", "The ground state's moments on uranium are the spins alone, without the orbital moments that spin–orbit coupling brings. The real moments on uranium, and their order, may be quite different, or they may vanish.", "r²SCAN puts the filled 5f levels of uranium too high and the empty ones too low, so the real gap may be much wider than r²SCAN's.", "r²SCAN+rVV10 can choose the wrong magnetic order, or give one to a crystal that really has none."], "caution": "Some of these results are doubtful; see the notes after them.", "structure": {"cell": {"a": 5.521, "c": 18.115}, "sites": [["Cs", "4e", 0, 0, 0.3605], ["U", "2a", 0, 0, 0], ["Se", "4c", 0, 0.5, 0], ["Br", "4e", 0, 0, 0.1612]], "relaxed_in": "r²SCAN+rVV10", "starting_structure": "a calculated one from the Alexandria database"}, "values": {"neel_temperature_K": null}, "ground_state": {"method": "r²SCAN+rVV10", "program": "dft", "energy_above_hull_meV_per_atom": 48, "magnetic_order": "antiferromagnetic"}, "notes_on_the_results": {"notes": ["Because of the f moments of U, none of the figures below is given as a value.", "In this calculation it is an insulator. Its spins are U 2.06 μB, with what they induce around them. Spin–orbit coupling is left out, and the functional describes the f moments of U badly, so what follows may be far from the truth.", "The chief couplings in meV, each with the first atom's number of such neighbours and how their spins lie: U–U −2.59 (4 at 5.52 Å, opposed), +0.14 (4 at 7.81 Å, parallel), −0.35 (4 at 11.04 Å, parallel).", "All of one atom's couplings add up to: U +10.4 meV. In such a sum each counts as positive where it favours this order. The model fades them out between 7 and 14 Å, and each sum is of the faded ones, though the chief couplings are given whole. In the model, parallel spins lie 10 meV per spin above this order, with the structure held.", "In the model this order is stable against every small turn, so no spiral, canting or other order lies lower.", "In a classical Monte Carlo (UppASD) it orders at 16 K, against 40 K in mean field. In one direction its order has next to no stiffness, since its layers or chains are hardly coupled or since couplings cancel, and a lone layer or chain of such spins never quite orders. So the Monte Carlo's figure is only an estimate: the temperature at which the order spreads across the finite sample that was simulated, or across one of its layers. Whether and where the real crystal orders would depend on its anisotropy and on quantum fluctuations, which are left out. The Curie–Weiss temperature is −40 K for these classical spins.", "Magnons, by UppASD's linear spin-wave theory without anisotropy: their band is 11 meV wide, and long waves travel at 5.7 km/s in the fastest direction. The long waves' speed in the slowest direction couldn't be settled.", "In our tests this response put near neighbours' couplings up to about 4 meV too far in favour of the order that it started from. With couplings as weak as these, that can decide whether the order is stable, and raise its temperature and its magnons' energies and speeds."]}, "run_times": {"this_property": ["r²SCAN single point (14 atoms, 36 k-points, spin-polarised, light settings): 51 s on 4 vCPUs (Intel Xeon).", "r²SCAN single point with exchange couplings (14 atoms, 75 k-points, spin-polarised): 6.2 min on 32 vCPUs (Intel Xeon).", "UppASD, classical Heisenberg Monte Carlo temperature scan with the model's ground state and spin waves (2 spins and 44 couplings per cell, supercells of some thousands of spins): 33 s on 16 vCPUs (AMD EPYC).", "Together these used 3.5 vCPU-hours."]}}